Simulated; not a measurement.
{"formula": "LaMnC2", "space_group": "Amm2", "property": "optical response and colour of a metal", "method": {"name": "r²SCAN", "program": "dft", "known_error": "In our tests on 21 metals, its reflectance near 633 nm missed the measured one by 4 percentage points in the median, but by 19 to 28 in copper, TiN and AuAl₂, and in an earlier test by 38 in VN."}, "notes": ["The spectrum is that of independent particles, without local fields or spin–orbit coupling. The free electrons' damping isn't calculated, but taken as 0.1 eV. The transitions between bands are smeared by 0.1 eV, and their lifetimes, which would smooth peaks and dips, are left out.", "A reflectance is a flat surface's at normal incidence, and the colour is that of its mirror reflection in daylight. They and ε are means over polarisations. The film is free-standing and has that mean ε, and the sunlight is AM1.5G. The sphere is far smaller than the wavelength, and a value for a range is a mean over photon energy.", "These are the figures of the magnetic order that is given, and can change much with that order. The plasma energy and colour can be far off if the moments are false. r²SCAN misplaces the f levels of La, so the transitions from or to them are unreliable.", "The lowest plasmon is taken as the first energy at which ε₁ rises through zero with an ε₂ under 2, or under 5 if that zero is sharp. The strongest peak of energy loss can lie far higher. Over 8 eV ε₁ often grazes zero, so the plasmon can be many eV wide, and another zero could have counted. Its energy hasn't been tested against measurement.", "The remaining notes are on the crystal's structure and ground state.", "r²SCAN can give a metal moments that are too large, or that the real one lacks, and can choose the wrong order."], "values": {"unscreened_plasma_energy_of_free_electrons_eV": 2.47, "least_unscreened_plasma_energy_over_polarisations_eV": 1.78, "polarisation_of_plasmon_and_onset": "along a", "lowest_plasmon_eV": 13.57, "interband_onset_eV": 0.55, "reflectance_percent": {"450 nm": 40, "550 nm": 46, "633 nm": 46, "650 nm": 45}, "permittivity_at_633_nm": {"ε1": 12, "ε2": 17}, "interband_ε2": {"0.5 eV": 0.57, "0.75 eV": 3.8, "1 eV": 7.4, "1.25 eV": 8.5, "1.5 eV": 10, "2 eV": 18, "3 eV": 12, "5 eV": 6.5}, "colour_CIELAB": {"L*": 73, "a*": 0, "b*": 5, "C*": 5}, "sunlight_absorbed_by_an_opaque_piece_percent": 59, "daylight_through_a_10_nm_film_percent": 28, "width_of_hyperbolic_range_eV": 0.1, "absorption_of_a_small_sphere_in_water_um2_per_um3": {"400 to 700 nm": 14, "700 to 1350 nm": 3.5}, "mean_interband_ε2_from_800_to_2500_nm": 6.4}, "structure": {"cell": {"a": 4.009, "b": 4.7, "c": 6.217}, "sites": [["La", "2a", 0, 0, 0], ["Mn", "2b", 0.5, 0, 0.4052], ["C", "4e", 0.5, 0.1495, 0.7148]], "relaxed_in": "r²SCAN", "starting_structure": "a calculated one from the Alexandria database"}, "ground_state": {"method": "r²SCAN", "program": "dft", "energy_above_hull_meV_per_atom": 4, "magnetic_order": "ferromagnetic"}, "notes_on_the_results": {"notes": ["The free electrons' plasma energy is 2.47 eV (2.8 along a, 2.7 along b and 1.8 along c). The plasmon is given for light polarised along a, where the crystal conducts best. That polarisation's ε₁ first rises through zero at 0.63 eV, but with an ε₂ of 5.1 that is too damped to count as a plasmon. The lowest zero that is sharp, or has little loss, is the plasmon at 13.57 eV.", "Up to 8 eV, the mean ε₂ of the transitions between bands has local peaks of 18 at 2.1 eV and 8.6 at 5.4 eV. For light polarised along a, the ε₂ of the transitions between bands first reaches 1 at 0.55 eV. A clear window, in which it stays under 1 just above the plasmon, is looked for only where the plasmon lies under 5 eV.", "At 633 nm, depending on the polarisation, it reflects 43% along a, 48% along b and 47% along c, a contrast of 6 points by the unrounded values.", "The absorption of a small sphere of it in water has no strong, clear peak between 0.5 and 5 eV, but rises to 39 μm² per μm³ by 5 eV. The sphere's plasmon needs ε₁ near −3.5 and a small ε₂.", "From 0.46 eV to 0.56 eV the crystal is hyperbolic: ε₁ is negative for one polarisation and positive for another, and in both larger in size than ε₂. The loss matters least at 0.50 eV, where ε is −12 + 6.4i along a, −6.4 + 6.6i along b and 5.8 + 2.8i along c. Its lower end is set by the positive ε₁, and just beyond it ε is 2.7 + 3.5i along c. Its upper end is set by the negative ε₁, and just beyond it ε is −4.4 + 5.2i along a."]}, "run_times": {"this_property": ["r²SCAN single point with independent-particle optics (4 atoms, 4,032 k-points, 2,016-point k-mesh for the optics, 55 bands, k·p interpolation between the k-points, spin-polarised): 66 s on 16 vCPUs (AMD EPYC)."]}}